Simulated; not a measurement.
{"step": "Al(CH3)I* → Al(CH3)* + I*", "face": "Al₃Ta(110)", "about": "Part of a network of reactions for the thermal atomic layer deposition of Al3Ta on itself. The slab was cut from the crystal at rev-vdW-DF2's lattice (a = 3.846, c = 8.550 Å), and is 8.1 Å thick, with its lowest 57% of atoms held and Al outermost. In rev-vdW-DF2 it had the lowest surface energy of 23 endings of 9 low-index faces that aren't polar, each in its smallest cell, at chemical potentials midway between those of the film's equilibria with its two neighbouring solids. In rev-vdW-DF2's tests of this slab with Cl, CO and an adatom, a finer k-mesh than the energies' moved an energy of adsorption by up to 0.01 eV (0.7%), a wider cell (where the site was the same) by 0.01 eV (0.6%), and more held layers by 0.04 eV (2.3%), where the percentages are of those energies' mean size.", "method": "Plane-wave PAW DFT in our DFT code. rev-vdW-DF2 made the structures and vibrations, from starts that learned potentials proposed, and r²SCAN+rVV10, optB88-vdW and RPBE are single points on those structures. optB88-vdW is close kin to rev-vdW-DF2, so their agreement shows little, and RPBE has no dispersion, so it binds large fragments too weakly. A star marks what is adsorbed. Each fragment is alone in its cell on a clean face, where a film that grows is crowded and rough. Energies are electronic, with no zero-point energy unless they say so. The slab is Al66Ta18, with its lowest 48 atoms held, in a cell of 1.40 nm² by 25 Å, with a dipole correction. Its k-mesh is 2×2 shifted for structures and 3×3 for energies, which are extrapolated from a Gaussian smearing of 0.2 eV. Each energy had a search for lower electronic states. rev-vdW-DF2's also tested for a magnet, and the other methods have spin only where it found one. Wavenumbers are with the slab held still, so by the reduced mass the stretch of a bond to one of its atoms is too low, by up to about half where that atom is much the lighter. Reactants and products are each at their lowest found, and apart, from runs that aren't among those timed here. Atoms count as bonded within 1.22 times the sum of their covalent radii plus 0.1 Å, and hollows of different stacking aren't told apart.", "search": "The learned potential PET-MAD began 18 scans and 40 guesses with the bonds half made, and refined the lowest, which it also tried at 24 other places. Another learned potential climbed from 32 copies of the lowest tops. DFT tried 3 of the lowest paths, and a lower one may exist. Moves between sites and conformers are taken to be faster than the step. One calculator jumped between all these structures, which is the likely cause of any warning on its trajectory's energy.", "known_errors": ["Against 15 barriers of small molecules on Ru, Rh, Ir and NiAl, derived from measurements (three are those of functionals that match molecular beams, one of them RPBE), the mean absolute error was 0.41 eV (46% of the mean size) in rev-vdW-DF2, 0.50 (55%) in r²SCAN+rVV10, 0.35 (39%) in optB88-vdW and 0.16 (18%) in RPBE. On average rev-vdW-DF2 put the 7 from the gas 0.56 eV (77%) too low, the 5 splittings on the surface 0.29 eV (31%) too low and the 3 recombinations 0.28 eV (22%) too high. In rev-vdW-DF2, 29 differences between them of over 0.2 eV (0.87 on average) were 58% off, and 86% had the right sign. So rev-vdW-DF2 missed our pass mark (0.2 eV and 25%, with differences under 50% off and 85% right in sign). RPBE met it. Trends between faces are barely tested. No measured case had a halogen, a precursor or a large ligand, or was on Mo or a silicide.", "In all 26 whole reactions that were checked against tabulated enthalpies (of metal halides, carbonyls and RuO₄), all four methods put the way from the gaseous precursor to the film too far uphill, by a mean 1.6 to 1.9 eV a molecule (47% to 57% of the mean size). Their spread doesn't show this error, and how it's shared among the steps is unknown.", "A random 162 steps were searched again on PET-MAD alone, about three times as hard and from another seed. In rev-vdW-DF2 its top was over 0.1 eV lower (about 14% of a typical barrier) in 24, and that much higher in 11. Only 10 of the lower ones were converged saddles that lead to the products, and those were at most 0.5 eV lower.", "As a test of the program alone, VASP made r²SCAN+rVV10 single points on the same structures for 1099 steps of smaller fragments without spin. Its barriers differed from our DFT code's by a mean 0.004 eV (0.6% of their mean size), and by at most 0.03."], "outcome": "The top is a saddle that was converged on DFT's forces, with a negative curvature along its mode. DFT relaxations from its two sides gave the structures before and after it. Those could stop at 0.05 eV/Å, so either may be a shelf and no true minimum.", "top_above_the_reactants_eV": {"rev-vdW-DF2": 0.3, "r²SCAN+rVV10": 0.3, "optB88-vdW": 0.31, "RPBE": 0.25, "range": "0.06 eV, 21% of their mean size (0.01 eV without RPBE)"}, "reaction_energy_eV": {"rev-vdW-DF2": 0.34, "r²SCAN+rVV10": 0.38, "optB88-vdW": 0.34, "RPBE": 0.24, "range": "0.14 eV, 43% of their mean size (0.04 eV without RPBE)", "signs": "agree"}, "rates": {"about": "By transition-state theory, at kT/h over the highest in free energy of the top and the two sides, with no tunnelling, diffusion or count of equivalent paths. Where two fragments meet, a constant is per site, and is to be multiplied by both coverages. The adsorbate's atoms vibrate harmonically on a rigid slab, with imaginary modes and those under 50 cm⁻¹ raised to that, which understates the entropy of what is loosely bound.", "°C": [200, 300, 400], "forward": {"rev-vdW-DF2_zero_point_change_to_the_top_eV": -0.01, "rev-vdW-DF2_prefactor_over_the_top_at_300_°C_per_s": "3.3e+12", "log10_rate_constant_per_s": {"rev-vdW-DF2": [9.3, 9.9, 10.3], "r²SCAN+rVV10": [9.4, 9.9, 10.3], "optB88-vdW": [9.3, 9.8, 10.2], "RPBE": [9.9, 10.4, 10.7], "range": [0.6, 0.6, 0.5], "range_without_RPBE": [0.1, 0.1, 0.1]}}, "backward": {"rev-vdW-DF2_zero_point_change_to_the_top_eV": 0.0, "rev-vdW-DF2_prefactor_over_the_top_at_300_°C_per_s": "8.3e+11", "log10_rate_constant_per_s": {"rev-vdW-DF2": [12.2, 12.2, 12.1], "r²SCAN+rVV10": [12.8, 12.6, 12.5], "optB88-vdW": [12.2, 12.1, 12.1], "RPBE": [11.8, 11.8, 11.8], "range": [1.0, 0.8, 0.7], "range_without_RPBE": [0.6, 0.5, 0.4]}}}, "in_rev-vdW-DF2": {"apart": {"Al(CH3)I*": "Al to 4 Al and 1 Ta; I to 1 Al", "Al(CH3)*": "Al to 4 Al and 1 Ta", "I*": "I to 2 Al"}, "along_the_path": {"before": {"eV_against_the_top_on_the_structures_mesh": -0.31, "parting_Al1–I6_Å": 2.76, "bonded": "Al to 4 Al and 1 Ta; I to 1 Al"}, "top": {"eV_against_the_top_on_the_structures_mesh": 0.0, "parting_Al1–I6_Å": 3.85, "bonded": "Al to 5 Al and 1 Ta; I to 2 Al"}, "after": {"eV_against_the_top_on_the_structures_mesh": -0.01, "parting_Al1–I6_Å": 4.06, "bonded": "Al to 5 Al; I to 2 Al"}}, "at_the_top": {"bonds_to_the_slab_Å": {"Al1–Al(s)": [2.58, 2.67, 2.67, 3.06, 3.06], "Al1–Ta(s)": [3.26], "I6–Al(s)": [2.77, 2.94]}, "own_bonds_Å": {"Al1–C2": 1.98, "C2–H3": 1.1, "C2–H4": 1.1, "C2–H5": 1.1}, "bader_charge_e": -0.62, "bader_charges_e": {"Al1": 0.74, "C2": -0.7, "H3": 0.01, "H4": 0.01, "H5": 0.01, "I6": -0.7}, "work_function_eV": {"clean": 4.01, "with_it": 4.24}, "d_band_centre_of_the_bonded_atoms_when_clean_eV": 0.47, "largest_move_of_a_slab_atom_Å": 0.28, "wavenumbers_cm-1": "32 38 57 65 86 98 108 194 198 605 642 656 1150 1389 1392 2937 3022 3032", "structure_Å": "Al1 0.00 0.00 1.20; C2 0.38 0.09 3.14; H3 0.59 -0.91 3.54; H4 1.23 0.75 3.34; H5 -0.51 0.50 3.66; I6 -2.41 -2.67 2.56; Ta(s) -2.19 -0.03 -1.21; Al(s) 0.54 0.00 -1.32; Al(s) -0.87 -2.27 0.10; Al(s) 1.83 2.15 0.02; Al(s) 1.83 -2.15 0.04; Al(s) -0.88 2.22 0.00; Al(s) -3.62 -2.18 0.12"}}, "notes": ["In rev-vdW-DF2, r²SCAN+rVV10 the top lies below the reactants or the products, so the barrier is only the rise to the higher of those."], "doubts": ["Some of these results are doubtful; see the notes after them."], "notes_on_the_results": {"doubts": ["On a rigid slab the saddle has no imaginary mode, so its lowest one is left out of the rates."]}, "run_times": ["a search for a fragment's poses with the learned potential PET-MAD (90 atoms): 481 s on 16 vCPUs (AMD EPYC).", "a search for a step's saddles with the learned potential PET-MAD (90 atoms): 1,041 s on 16 vCPUs (AMD EPYC).", "rev-vdW-DF2 search for a saddle and its ends in our DFT code, with the learned potential PET-MAD choosing the steps, 2 runs (90 atoms): 325 to 572 s each on 16 vCPUs (AMD EPYC).", "rev-vdW-DF2 relaxation of a slab in our DFT code (84 atoms): 35 s on 16 vCPUs (AMD EPYC).", "rev-vdW-DF2 single point on a slab in our DFT code, with a search for lower electronic states, 3 runs (84 to 90 atoms): 18 to 480 s each on 16 vCPUs (AMD EPYC, Intel Xeon).", "r²SCAN+rVV10 single point on a slab in our DFT code, with a search for lower electronic states, 2 runs (84 to 90 atoms): 126 to 398 s each on 16 vCPUs (AMD EPYC).", "optB88-vdW single point on a slab in our DFT code, with a search for lower electronic states, 2 runs (84 to 90 atoms): 29 to 93 s each on 16 vCPUs (AMD EPYC, Intel Xeon).", "RPBE single point on a slab in our DFT code, with a search for lower electronic states, 2 runs (84 to 90 atoms): 28 to 134 s each on 16 vCPUs (AMD EPYC, Intel Xeon).", "searches for saddles and their ends with a learned potential, and not DFT (90 atoms): 20 s on one shared H100.", "rev-vdW-DF2 force constants of an adsorbate by finite differences in our DFT code (90 atoms): 1,554 s on 16 vCPUs (Intel Xeon)."]}